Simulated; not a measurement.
{"film": "amorphous In–Ga–Zn oxide (In:Ga:Zn = 1:4:1)", "defect": "one added H", "method": "Plane-wave PAW DFT in VASP 6.6.1, with the potentials In_d, Ga_d_GW, Zn, O and H, at 450 eV, in a periodic amorphous cell of about 72 metal atoms, made self-consistent at the one k-point (¼, ¼, ¼). Each run begins with a rough one in PBEsol, which in a charged cell gives a BRMIX warning, as it starts from neutral atoms. Every run is a single point at a structure that r²SCAN relaxed in our DFT code, in a cell that a learned potential had quenched. A defect's structure is a minimum from a search about one site. It needn't be the lowest there, nor its charge the stable one. The cell has one defect for about 100 O, and a uniform background cancels any charge. Its O are matched to the perfect film's by the least movement, which also names any vacant site, and a distance from the defect is from the nearest of that site and its H. r²SCAN and LAK are meta-GGAs, and HSE06 is a screened hybrid. A quadrupole coupling, as NMR sees it, is C_Q = eQV_zz/h, where V_zz is the largest principal value in size of the electric field gradient at the nucleus, with the atoms at rest and no spin. η is that tensor's asymmetry, from 0 to 1, and near 1 the sign of C_Q means little. Q is 2.85783 for ²H, −25.58 for ¹⁷O, 772 for ¹¹⁵In, 107 for ⁷¹Ga and 122 for ⁶⁷Zn, in mb (Pyykkö, Mol. Phys. 116, 1328, 2018), the last good to 8%. The cores are frozen, so their polarisation is left out. The atoms described are any H, any hydroxyl's O, the nearest metal to any H on metal and, where electrons are trapped, the nearby metal or pair of metals whose spheres gain most s electrons in r²SCAN. Beside an H, those must also match the metals that hold the electrons in our DFT code. If that leaves no O or no metal, the most changed one is added, which is that within 4 Å whose 1s level the defect moves most, up or down. In, Ga and Zn count as bonded to O within 2.65, 2.35 and 2.5 Å, and to H within 2.45, 2.2 and 2.25, and H to O within 1.3.", "film's_making": "The film is modelled by 8 cubic, periodic and stoichiometric cells of 174 atoms, with no surface and no hydrogen of their own. A learned potential cooled each from a melt, at 10 K/ps from 1,900 to 700 K, at no pressure. r²SCAN relaxed the cells to zero pressure, though a cube keeps a shear stress of about 1 GPa, and aged them: it put a vacancy (neutral, and +2) or a proton at each O, or a hydride beside each metal atom, relaxed, undid that and relaxed again, and kept any form that was over 0.04 eV lower with no O–O or metal–metal bond. A wider search can still find lower ones. A sputtered or ALD film isn't made so, and its structure may differ.", "known_errors": "Against PySCF's r²SCAN with all electrons in 11 small molecules, the gradients at In, Ga and Zn were on average 10 to 12% too small with the usual potentials, and 2 to 4% with semicore ones, which free the next s and p shells. With either they were about 4% too small at O, and 3% too large at H. In four cells of amorphous InGaZnO₄, semicore potentials raised In's by 10%, Ga's by 9% and Zn's by 4%. No value here is corrected for that. In five defects' cells with the usual potentials, a cutoff of 600 eV or four k-points moved an element's in r²SCAN by under 1% on average. No larger cell was tried, and no second code has repeated a film.", "lab_check": "Against seven measured couplings of Zn, Ga and O in crystalline oxides and hydroxides, r²SCAN's median miss was 20%, which misses our bar of 15%, LAK's 20% and HSE06's 18%. r²SCAN's were 20 to 26% too small at three Ga, 43% at the one Zn, and up to 17% too large at three O. With semicore potentials, which we tried afterwards, its median miss was 18%. We found none at In or H, or in a film.", "series": "Quadrupole couplings: added H atoms in amorphous In–Ga–Zn oxide (In:Ga:Zn = 1:4:1)", "cell": {"name": "cell 2, site 164", "atoms_with_no_defect": "In12 Ga48 Zn12 O102", "side_Å": 12.82, "film's_density_g/cm³": 5.53}, "charge": "+1", "hydrogen_is": "a hydroxyl", "atoms_within_4_Å_of_the_defect_or_described_below,_by_their_numbers_in_this_cell,_xyz_in_Å": "H 174: 0.00 0.00 0.00; O 154: 0.82 -0.53 0.16; O 79: -0.70 1.47 -0.51; Ga 26: 0.96 1.69 -1.40; Ga 12: 1.80 0.67 1.61; Ga 52: -1.78 0.65 -1.78; Ga 33: 1.76 -1.22 -1.47; O 92: 0.11 1.11 2.37; In 1: 0.20 -1.97 1.79; O 96: -1.28 -2.45 0.44; O 164: -0.17 0.46 -2.80; O 124: 2.07 2.18 0.24; In 4: -1.28 2.39 1.41; O 170: 2.49 0.56 -1.80; O 88: -2.60 -1.02 -1.60; O 137: 0.43 -2.29 -2.32; O 109: 1.73 -0.91 2.77; O 83: -2.88 1.14 1.48; O 147: -1.29 -1.21 3.04; O 143: 2.62 -2.42 -0.32; O 86: 3.50 0.03 0.86; Ga 13: -0.27 -1.13 -3.72; In 10: -0.83 -3.66 -1.15; In 5: -3.34 -2.10 0.12", "nuclei": [{"nucleus": "²H of atom 174", "is": "a hydroxyl's H", "neighbours_(and_how_many_O_each_metal_has)": "nearest O at 0.989 and 1.71 Å; its O has Ga at 2.01 Å (5 O), Ga at 2.12 Å (6 O), In at 2.26 Å (5 O)", "C_Q_MHz": {"r²SCAN": 0.219, "LAK": 0.216, "HSE06": 0.22}, "η": {"r²SCAN": 0.06, "LAK": 0.07, "HSE06": 0.06}}, {"nucleus": "¹⁷O of atom 154", "is": "a hydroxyl's O", "neighbours_(and_how_many_O_each_metal_has)": "Ga at 2.01 Å (5 O), Ga at 2.12 Å (6 O), In at 2.26 Å (5 O); H at 0.989 Å", "from_the_defect_Å": 0.99, "in_the_perfect_film": "Ga at 1.89 Å (5 O), Ga at 2.01 Å (6 O), In at 2.22 Å (5 O)", "moved_from_there_Å": 0.18, "in_the_perfect_film_in_r²SCAN": {"C_Q_MHz": 4.91, "η": 0.55}, "C_Q_MHz": {"r²SCAN": -4.07, "LAK": -4.39, "HSE06": -4.06}, "η": {"r²SCAN": 0.83, "LAK": 0.75, "HSE06": 0.85}}, {"nucleus": "⁷¹Ga of atom 26", "is": "the most changed metal within 4 Å", "neighbours": "O at 1.79, 1.89, 1.95, 2.04 and 2.18 Å; nearest metal Ga at 2.96 Å", "from_the_defect_Å": 2.4, "in_the_perfect_film": "O at 1.84, 1.88, 1.99, 2.01 and 2.15 Å; nearest metal Ga at 2.89 Å", "moved_from_there_Å": 0.18, "in_the_perfect_film_in_r²SCAN": {"C_Q_MHz": -19.9, "η": 0.63}, "C_Q_MHz": {"r²SCAN": -22.7, "LAK": -22.8, "HSE06": -23.6}, "η": {"r²SCAN": 0.74, "LAK": 0.75, "HSE06": 0.73}}], "other_atoms_within_4_Å": {"columns": "the atom (and its neighbours), its distance from the defect in Å, C_Q in MHz in the perfect film in r²SCAN, the same here in r²SCAN, LAK and HSE06, and η here in r²SCAN", "rows": ["O 79 (InGa2) 1.71 6.25 4.61 4.35 4.81 0.67", "Ga 12 (6 O) 2.51 -6.4 -11.9 -12.2 -12.5 0.64", "Ga 52 (4 O) 2.60 -20.4 19.3 19.4 19.9 0.86", "Ga 33 (5 O) 2.60 -17.8 7.5 7.6 7.7 0.41", "O 92 (InGa2) 2.62 5.05 5.11 4.77 5.33 0.34", "In 1 (5 O) 2.66 -259 -227 -226 -239 0.36", "O 96 (In3) 2.80 6.25 6.20 5.70 6.48 0.20", "O 164 (Ga3) 2.84 4.55 4.51 4.28 4.64 0.61", "O 124 (Ga4) 3.02 -2.89 -2.46 -2.40 -2.51 0.18", "In 4 (5 O) 3.06 -300 -355 -353 -374 0.60", "O 170 (Ga4) 3.12 2.43 -2.29 -2.24 -2.34 0.45", "O 88 (InGa2) 3.22 5.50 5.37 5.05 5.56 0.57", "O 137 (InGa2, was InGa3) 3.29 1.52 2.28 2.11 2.41 0.29", "O 109 (InGa2) 3.39 -4.52 4.32 4.04 4.49 0.98", "O 83 (In2Ga) 3.43 -4.19 -4.17 -3.87 -4.43 0.95", "O 147 (In2Ga2) 3.52 2.04 2.12 1.92 2.27 0.72", "O 143 (InGa2) 3.58 3.47 3.56 3.30 3.74 0.50", "O 86 (InGa2) 3.60 3.48 3.96 3.78 4.08 0.59", "Ga 13 (4 O) 3.89 24.0 24.2 24.3 25.3 0.30", "In 10 (5 O) 3.92 -297 -282 -279 -298 0.82", "In 5 (6 O) 3.94 190 179 176 187 0.98"]}, "run_times": ["r²SCAN ground state, with core levels and field gradients, in VASP, 2 runs (174 to 175 atoms): 726 to 770 s each on 16 vCPUs (AMD EPYC).", "LAK ground state, with core levels and field gradients, in VASP (175 atoms): 837 s on 16 vCPUs (Intel Xeon).", "HSE06 ground state, with core levels and field gradients, in VASP (175 atoms): 3,428 s on 16 vCPUs (AMD EPYC)."]}